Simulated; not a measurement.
{"formula": "Ti10Ga6N", "space_group": "P-31m", "property": "relaxed structure and formation energy", "method": {"name": "r²SCAN", "program": "dft", "known_error": "On alloys and other crystals with few anions or none in our tests, it missed measured formation enthalpies by 0.05 eV per atom and volumes by 1.5% on average. Its competing phases and elements may have used one too. Put on one zero, their energies agreed within 0.13 meV per atom in nine of ten, but about one magnetic run in fifty ended in another state."}, "notes": ["A learned potential took the relaxation's first steps, and DFT finished it. No distortion of lower symmetry was looked for, except any that an order of spins or orbitals brings, so the crystal may be unstable against one.", "The hull is built from a list of measured and predicted phases of these elements, in the same method. Most of those were relaxed by a learned potential and then loosely by DFT, which in a few left the potential's cell as it was.", "In our tests the cohesive energies of 22 transition metals missed by 0.4 eV per atom on average, and a compound carries its elements' errors in proportion.", "The states at the Fermi level are averaged over about 0.1 eV.", "A label such as Ti1 counts that element's sites, in the structure's order.", "The formation energy is relative to ω-Ti (lower in r²SCAN than its usual form), α-Ga and N₂ molecules.", "Our list of phases has no other structure of this formula, so none was compared.", "r²SCAN can give a metal moments that are too large, or that the real one lacks, and can choose the wrong order."], "values": {"formation_energy_eV_per_atom": -0.705, "energy_above_hull_meV_per_atom": 4, "cohesive_energy_eV_per_atom": 4.74, "band_gap_eV": 0.0, "states_at_fermi_level_per_eV_per_atom": 0.59, "unenhanced_sommerfeld_coefficient_mJ_per_K2_per_mol_of_atoms": 1.39, "density_g_per_cm3": 5.79, "volume_Å3_per_atom": 15.37, "magnetic_order": "ferromagnetic", "kind_of_order_is_decided_in_this_method": true, "net_moment_μB_per_formula_unit": 3.64, "dimensions_of_bonding": 3, "is_polar": false, "nearest_neighbours_Å": {"Ti–N": 2.14, "Ti–Ga": 2.63, "Ti–Ti": 2.64}, "neighbours": {"Ti1": "8 Ti (2 at 2.64 and 6 at 3.24 Å) and 6 Ga at 2.68 Å", "Ti2": "8 Ti (2 at 2.64 and 6 at 3.30 Å) and 6 Ga at 2.65 Å", "Ti3": "1 N at 2.14 Å, 5 Ga at 2.63 to 2.97 Å and 10 Ti at 3.01 to 3.30 Å", "Ga": "9 Ti at 2.63 to 2.97 Å and 2 Ga at 2.99 and 3.09 Å", "N": "6 Ti at 2.14 Å [NTi₆ octahedron]"}, "lowest_mixture_of_other_formulas": [{"formula": "Ti5Ga3", "space_group": "I4/mcm", "share_of_atoms": 0.471, "formation_energy_eV_per_atom": -0.507, "structure_is_from": "the Materials Project"}, {"formula": "Ti3GaN", "space_group": "Cmcm", "share_of_atoms": 0.294, "formation_energy_eV_per_atom": -1.175, "structure_is_from": "OQMD"}, {"formula": "TiGa", "space_group": "P4/mmm", "share_of_atoms": 0.235, "formation_energy_eV_per_atom": -0.527, "structure_is_from": "the Materials Project"}], "energy_above_that_mixture_meV_per_atom": 4}, "structure": {"cell": {"a": 7.562, "c": 5.277}, "sites": [["Ti", "2c", "1/3", "2/3", 0], ["Ti", "2d", "1/3", "2/3", 0.5], ["Ti", "6k", 0.2298, 0, 0.2375], ["Ga", "6k", 0.3999, 0, 0.7446], ["N", "1a", 0, 0, 0]], "relaxed_in": "r²SCAN", "before_relaxation": {"source": "a guess, made by putting other elements into another crystal's structure, and relaxing or resizing it with learned potentials", "space_group": "P-31m", "cell": {"a": 7.582, "c": 5.221}, "sites": [["Ti", "2c", "1/3", "2/3", 0], ["Ti", "2d", "1/3", "2/3", 0.5], ["Ti", "6k", 0.2306, 0, 0.2393], ["Ga", "6k", 0.3987, 0, 0.7416], ["N", "1a", 0, 0, 0]]}}, "notes_on_the_results": {"notes": ["The relaxed crystal is itself among the listed phases, one built by analogy with a form of V₁₀Ga₆N."]}, "run_times": {"relaxation_and_ground_state": ["The learned potential PET-MAD, first guess at the structure, which DFT may not use (17 atoms): 15 s on 4 vCPUs (Intel Xeon).", "r²SCAN single point, 2 runs (17 atoms): 14 s (175 k-points, light settings) and 25 s (45 k-points, spin-polarised) on 4 vCPUs (AMD EPYC).", "r²SCAN single point, 18 runs (spin-polarised): from 11 s (17 atoms, 192 k-points, light settings) to 3.9 min (34 atoms, 96 k-points, light settings) on 16 vCPUs (AMD EPYC), summing to 24 min.", "r²SCAN relaxation, 2 runs (spin-polarised, 5 steps): 20 s (17 atoms, 175 k-points) and 3.9 min (34 atoms, 75 k-points) on 16 vCPUs (AMD EPYC).", "r²SCAN single point, 7 runs (spin-polarised, light settings): from 50 s (17 atoms, 175 k-points) to 4.8 min (34 atoms, 96 k-points) on 16 vCPUs (AMD EPYC), summing to 15 min.", "r²SCAN relaxation (34 atoms, 81 k-points, spin-polarised, 16 steps): 19 min on 16 vCPUs (AMD EPYC).", "r²SCAN single point with band energies (17 atoms, 384 k-points, bands at 120 k-points, spin-polarised): 41 s on 16 vCPUs (AMD EPYC).", "Together these used 17 vCPU-hours."]}}